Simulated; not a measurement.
{"material": "amorphous Ni₅₄Ti₂₇Hf₁₉", "nominal_atomic_percent": {"Hf": 19.0, "Ni": 54.0, "Ti": 27.0}, "how_its_cells_were_made": "The learned potential PET-MAD-S 1.6 cooled 6 melts of about 100 atoms (starting temperature 1900 to 2100 K) at 15 to 16 K/ps, with its pressure corrected to DFT's, to 45% of their starting temperature, and then to 300 K in a few ps. VASP, in r²SCAN at one k-point, without spin, then relaxed each glass's atoms and volume at 0 K. So fast a quench leaves more disorder than a real glass has, and the composition may really crystallise or unmix.", "cell": "Number 5 of 6. One cell's values scatter about the glass's.", "atoms_in_the_cell": {"Hf": 19, "Ni": 54, "Ti": 27}, "structure": {"method": "A learned potential's quench, relaxed in r²SCAN by VASP.", "cubic_cell_side_angstrom": 11.233, "positions_angstrom": {"Hf": [[3.85, 0.45, 4.73], [5.59, 7.19, 8.56], [8.38, 0.93, 1.04], [4.8, 9.12, 0.59], [1.65, 3.47, 9.54], [6.94, 6.84, 0.47], [5.54, 10.01, 7.11], [1.32, 10.19, 5.94], [9.96, 5.52, 9.38], [6.98, 2.72, 6.93], [4.45, 2.78, 0.08], [1.82, 9.73, 10.49], [0.11, 7.29, 0.73], [6.96, 8.07, 3.42], [8.95, 1.49, 4.39], [4.06, 8.85, 3.98], [10.75, 7.69, 6.8], [3.23, 0.22, 1.6], [2.58, 5.27, 0.81]], "Ni": [[8.83, 3.1, 10.94], [9.12, 7.24, 2.29], [3.15, 4.66, 4.23], [7.46, 0.17, 7.78], [10.53, 2.11, 2.03], [5.67, 10.48, 2.81], [5.3, 4.7, 7.36], [6.96, 3.3, 4.12], [3.34, 7.32, 10.61], [4.49, 2.89, 8.78], [4.99, 5.37, 11.14], [2.73, 10.65, 8.07], [9.45, 1.59, 7.11], [9.15, 8.6, 4.6], [7.28, 9.49, 1.17], [11.07, 5.59, 2.68], [1.19, 5.71, 7.67], [10.56, 10.58, 3.99], [7.75, 5.47, 7.4], [1.71, 7.66, 5.45], [10.64, 2.61, 9.47], [7.98, 7.2, 9.17], [4.45, 6.94, 1.75], [10.1, 5.32, 6.82], [1.92, 9.97, 3.51], [9.03, 8.12, 11.04], [8.05, 10.7, 3.23], [5.89, 0.32, 0.46], [10.38, 10.08, 10.67], [5.02, 1.17, 7.15], [0.67, 10.07, 1.55], [7.24, 5.56, 2.83], [9.1, 9.27, 8.56], [3.51, 8.76, 6.67], [1.93, 2.52, 0.9], [2.48, 1.11, 10.07], [8.77, 3.46, 8.46], [6.84, 3.9, 0.8], [3.51, 2.46, 2.9], [1.22, 5.99, 10.08], [0.17, 9.77, 8.25], [7.03, 9.9, 5.16], [4.24, 9.15, 9.24], [4.89, 6.39, 3.96], [0.1, 1.15, 5.68], [5.7, 7.77, 5.82], [2.02, 2.62, 5.05], [8.84, 3.81, 5.68], [2.84, 4.1, 6.93], [6.38, 0.94, 5.08], [2.42, 8.41, 1.6], [10.79, 3.34, 4.3], [9.08, 5.44, 0.7], [10.91, 7.89, 9.5]], "Ti": [[2.76, 1.77, 7.28], [0.51, 0.76, 8.35], [0.98, 0.99, 3.4], [6.84, 1.72, 9.83], [0.93, 5.28, 5.3], [9.41, 10.5, 6.37], [3.63, 5.28, 9.12], [6.86, 4.6, 9.6], [9.61, 9.56, 1.82], [8.83, 3.78, 2.47], [3.71, 6.3, 6.15], [7.15, 9.8, 9.94], [1.34, 3.73, 2.89], [9.27, 0.52, 9.36], [5.06, 4.45, 2.51], [2.14, 7.79, 8.4], [5.94, 1.67, 2.7], [0.28, 0.91, 0.15], [2.26, 6.62, 3.25], [4.64, 3.16, 5.26], [4.53, 0.2, 9.62], [7.88, 7.95, 6.72], [6.56, 5.4, 5.34], [9.3, 6.02, 4.45], [0.03, 8.2, 3.67], [11.03, 4.0, 0.5], [0.03, 3.23, 6.96]]}}, "density": {"method": "The volume that VASP's r²SCAN gave after the learned potential's quench.", "known_error": "Against 31 measured amorphous metals it was 3% high on average, and its root-mean-square error in a change was 9%.", "g_per_cm3": 9.2}, "resistivity": {"method": "Calculated by the Kubo–Greenwood formula, in r²SCAN without spin, by our plane-wave PAW DFT code, at 500 eV on a shifted 3×3×3 mesh. The formula's delta function is broadened to a half-width of 0.1 eV at 1/e of its height. The conductivity is averaged over the axes. The structure is VASP's relaxed one, with no thermal motion, so the temperature enters only by the Fermi function. Spin–orbit coupling, localisation beyond the cell, and a real sample's impurities, voids and surfaces are left out.", "known_error": "It narrowly missed our bar on 93 measured amorphous metals with under 40% of Mn, Fe and Co. It was about 10% low on average, and the root-mean-square error of the logarithm was 26% (32% among films), against 53% for one constant. By a split made afterwards, the 71 that are based on transition metals give 21% against 28%, with 83% of clearly different pairs in the right order, where our bar is 85%. All ten that measure over 300 µΩ cm came out at 0.4 to 0.7 of that. Only one of the 93 held nitrogen, and none was a boride or phosphide of an early transition metal.", "at_300_k_microohm_cm": 193.0, "at_other_broadenings_microohm_cm": {"0.05 eV": 196.0, "0.2 eV": 188.0, "0.4 eV": 178.0}, "notes_on_the_results": {"cautions": ["Among the checked alloys that were calculated at 100 to 200 µΩ cm, one constant did as well as this method (22%), so a small difference from another such alloy may not be real."]}}, "density_of_states": {"method": "Our sums over the same levels, in r²SCAN without spin, by our plane-wave PAW DFT code, each broadened by exp(−x²/s²) with s = 0.15 eV, and counting both spins.", "known_error": "It wasn't checked against measurements. A measured Sommerfeld coefficient is larger than the bare one, by the electrons' coupling to vibrations and spins.", "at_the_fermi_level_per_ev_and_atom": 0.82}, "run_times": ["r²SCAN ground state and Kubo–Greenwood sums in our DFT code (100 atoms): 413 s on 16 vCPUs (AMD EPYC)."]}